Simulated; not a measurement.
{"formula": "YAuSi2", "space_group": "Cmcm", "property": "Mössbauer parameters", "of": {"nucleus": "197Au"}, "method": {"name": "r²SCAN", "program": "dft", "known_error": "Those of linear gold(I) were 11 to 38% too small, and those of square-planar gold(III) up to 1.9 mm/s off, most of all where the measured one is near zero."}, "notes": ["Spin–orbit coupling is left out, which can move the gradients at and beside Au. In our tests it moved some heavy elements' by next to nothing, and Bi's in Bi₂Se₃ by over half."], "structure": {"cell": {"a": 4.19, "b": 16.952, "c": 4.227}, "sites": [["Y", "4c", 0, 0.0969, 0.25], ["Au", "4c", 0, 0.7548, 0.25], ["Si", "4c", 0, 0.3337, 0.25], ["Si", "4c", 0, 0.4688, 0.25]], "relaxed_in": "r²SCAN", "starting_structure": "a calculated one from the Alexandria database"}, "values": {"sites": {"Au": {"isomer_shift_mm_per_s": null, "quadrupole_splitting_mm_per_s": -1.0, "Vzz_1e21_V_per_m2": -8.79, "asymmetry": 0.67, "Vzz_axis": "along b"}}}, "ground_state": {"method": "r²SCAN", "program": "dft", "energy_above_hull_meV_per_atom": 107, "magnetic_order": "none"}, "notes_on_the_results": {"notes": ["The parameters are for atoms at rest. Velocities are for the γ ray of 77.3 keV. The splitting has the sign of eQVzz, for the ground level's tabulated quadrupole moment Q of +547 mb (Stone, IAEA, INDC(NDS)-0833, 2021).", "At Au the isomer shift comes out as +1.87 mm/s.", "By Löwdin's projections in the DFT code, Au's d orbitals hold 9.59 electrons, and dxy + dx²−y² − (dxz + dyz)/2 − dz² is +0.03, with z along the axis of Vzz. These counts move charge from anions to cations, so they compare only between sites with like neighbours, and to about 0.03 electron. A positive imbalance makes Vzz more positive, but uneven p orbitals, which aren't counted, often outweigh it.", "The isomer shift is against a source in Pt, from the density at the nucleus by a straight line that is fitted to the measured shifts of 12 sites. It misses those by nearly a fifth of their range, so the shift isn't given as a value."]}, "run_times": {"this_property": ["r²SCAN single point with electric field gradients (8 atoms, 2,700 k-points): 2.0 min on 4 vCPUs (Intel Xeon).", "r²SCAN single point with electric field gradients on a coarser k-mesh as a check (8 atoms, 1,200 k-points): 40 s on 4 vCPUs (Intel Xeon).", "r²SCAN single point (8 atoms, 576 k-points): 35 s on 4 vCPUs (Intel Xeon).", "Together these used 13 vCPU-minutes."]}}